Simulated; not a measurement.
{"formula": "La7RhBr12", "space_group": "R-3", "property": "band gap", "method": {"name": "HSE06, without phonons or spin–orbit coupling", "program": "dft", "known_error": "In our tests HSE06 left no gap in two magnets that are measured to have one of about 1 eV or more."}, "notes": ["The calculation keeps the crystal's symmetry, so it could miss a gap that needs orbitals or charges to order, or atoms to pair.", "The remaining notes are on the crystal's structure and ground state.", "Without a U, r²SCAN+rVV10 can turn an insulating oxide or halide with moments into a metal.", "r²SCAN+rVV10 can give a metal moments that are too large, or that the real one lacks, and can choose the wrong order."], "caution": "Some of these results are doubtful; see the notes after them.", "values": {"band_gap_eV": 0.0}, "structure": {"cell": {"a": 15.363, "c": 10.122}, "sites": [["La", "3a", 0, 0, 0], ["La", "18f", 0.0427, 0.1655, 0.333], ["Rh", "3b", 0, 0, 0.5], ["Br", "18f", 0.0276, 0.5898, 0.1608], ["Br", "18f", 0.0497, 0.1913, 0.8506]], "relaxed_in": "r²SCAN+rVV10", "starting_structure": "a calculated one from the Alexandria database"}, "ground_state": {"method": "r²SCAN+rVV10", "program": "dft", "energy_above_hull_meV_per_atom": 50, "band_gap_eV": 0.0, "magnetic_order": "ferromagnetic"}, "notes_on_the_results": {"notes": ["Neither spin has a gap at the Fermi level in HSE06.", "HSE06's run for the gap ends with other moments than the ground state's: the net moment per formula unit goes from 1.16 to 0.67 μB."]}, "run_times": {"this_property": ["HSE06 single point with band energies (20 atoms, 3×3×3 k-mesh, bands at 7 k-points, spin-polarised): 2.5 min on 32 vCPUs (Intel Xeon).", "PBEsol+U single point (20 atoms, 4 k-points, spin-polarised): 22 s on 4 vCPUs (Intel Xeon).", "HSE06 single point (20 atoms, 3×3×3 k-mesh, spin-polarised): 70 s on 32 vCPUs (Intel Xeon).", "Together these used 2.0 vCPU-hours."]}}